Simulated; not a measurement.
{"formula": "FeZrSbO6", "space_group": "P312", "property": "relaxed structure and formation energy", "method": {"name": "r²SCAN+U (U = 2.5 eV on Fe)", "program": "dft", "known_error": "On oxides and halides with a U in our tests, it missed measured formation enthalpies by 0.03 eV per atom and volumes by 1% on average. Its competing phases and elements may have used one too. Put on one zero, their energies agreed within 0.13 meV per atom in nine of ten, but about one magnetic run in fifty ended in another state."}, "notes": ["A learned potential took the relaxation's first steps, and DFT finished it. No distortion of lower symmetry was looked for, except any that an order of spins or orbitals brings, so the crystal may be unstable against one.", "The values with spin–orbit coupling rest on a further run, with no atom moved and the spins started along c. All the others leave it out.", "The hull is built from a list of measured and predicted phases of these elements, in the same method. Most of those were relaxed by a learned potential and then loosely by DFT, which in a few left the potential's cell as it was.", "The energies of the metals with a U, and of O₂, F₂ and Cl₂, each have a shift that is fitted to measured formation enthalpies.", "Our list of phases has no other structure of this formula, so none was compared.", "Its gap is called direct or indirect in the zone of the magnetic cell, which is twice as large as the crystal's primitive cell and folds its bands.", "In our tests on oxides, the gap in r²SCAN with a U missed measured ones by 0.5 eV on average, and was about as often too wide as too narrow.", "r²SCAN+U can choose the wrong magnetic order, or give one to a crystal that really has none."], "values": {"formation_energy_eV_per_atom": -2.356, "energy_above_hull_meV_per_atom": 53, "band_gap_eV": 2.58, "gap_is_direct": true, "least_direct_gap_eV": 2.58, "density_g_per_cm3": 5.82, "volume_Å3_per_atom": 11.57, "magnetic_order": "antiferromagnetic", "kind_of_order_is_decided_in_this_method": true, "net_moment_μB_per_formula_unit": 0.0, "formation_energy_with_spin_orbit_eV_per_atom": -2.352, "band_gap_with_spin_orbit_eV": 2.55, "dimensions_of_bonding": 3, "is_polar": false, "nearest_neighbours_Å": {"Sb–O": 1.98, "Fe–O": 2.02, "Zr–O": 2.13}, "neighbours": {"Fe": "6 O at 2.02 Å [FeO₆ octahedron, angles 84 to 94°]", "Zr": "6 O at 2.13 Å [ZrO₆ octahedron]", "Sb": "6 O at 1.98 Å [SbO₆ octahedron, angles 86 to 93°]", "O": "1 Sb at 1.98 Å, 1 Fe at 2.02 Å and 1 Zr at 2.13 Å"}, "shortest_distances_of_other_pairs_Å": {"Fe–Sb": 2.96, "Fe–Zr": 3.74, "Zr–Sb": 3.74}, "lowest_mixture_of_other_formulas": [{"formula": "FeSbO4", "space_group": "I4_1md", "share_of_atoms": 0.667, "formation_energy_eV_per_atom": -1.694, "structure_is_from": "the Materials Project"}, {"formula": "ZrO2", "space_group": "P2_1/c", "share_of_atoms": 0.333, "formation_energy_eV_per_atom": -3.841, "structure_is_from": "the Materials Project"}], "energy_above_that_mixture_meV_per_atom": 53}, "structure": {"cell": {"a": 5.119, "c": 4.589}, "sites": [["Fe", "1a", 0, 0, 0], ["Zr", "1d", "1/3", "2/3", 0.5], ["Sb", "1e", "2/3", "1/3", 0], ["O", "6l", 0.3395, 0.011, 0.2357]], "relaxed_in": "r²SCAN+U (U = 2.5 eV on Fe)", "before_relaxation": {"source": "a calculated one, made by putting other elements into a structure from the Materials Project or the Crystallography Open Database and relaxing it with the learned potential PET-OMat", "space_group": "P312", "cell": {"a": 5.165, "c": 4.63}, "sites": [["Fe", "1a", 0, 0, 0], ["Zr", "1d", "1/3", "2/3", 0.5], ["Sb", "1e", "2/3", "1/3", 0], ["O", "6l", 0.3382, 0.0089, 0.236]]}}, "notes_on_the_results": {"notes": ["Through its 6 O, Fe shares edges with 3 Sb, and corners with 6 Zr. Through its 6 O, Zr shares corners with 6 Fe and 6 Sb. Through its 6 O, Sb shares edges with 3 Fe, and corners with 6 Zr.", "The formation energy is relative to Fe's fitted energy, ω-Zr (not its usual form), rhombohedral Sb and O₂'s fitted energy.", "Occupations of the d shells' natural orbitals, out of 1 for each spin, with U = 2.5 eV on Fe: Fe, majority 1.00 × 3, 0.99 × 2 and minority 0.26 × 2, 0.08 × 3."]}, "run_times": {"relaxation_and_ground_state": ["r²SCAN+U single point, 12 runs: from 6 s (9 atoms, 96 k-points, spin-polarised) to 47 s (18 atoms, 256 k-points, spin-polarised) on 4 vCPUs, summing to 3.0 min.", "r²SCAN+U single point, 2 runs (36 atoms, 48 k-points, spin-polarised, light settings): 30 s each on 16 vCPUs (AMD EPYC).", "r²SCAN+U relaxation, 2 runs (9 atoms, 96 k-points, spin-polarised): 19 s (6 steps) and 22 s (5 steps) on 4 vCPUs (Intel Xeon).", "r²SCAN+U search for the lowest filling of the orbitals (9 atoms, 36 k-points, spin-polarised, light settings): 51 s on 4 vCPUs (Intel Xeon 6975P-C).", "r²SCAN+U single point with band energies, 2 runs (18 atoms, 256 k-points, spin-polarised): 14 s (bands at 52 k-points) and 31 s (bands at 63 k-points) on 16 vCPUs (AMD EPYC).", "r²SCAN+U single point with band energies, 2 runs (18 atoms, spin-polarised): 36 s (48 k-points, bands at 12 k-points) and 45 s (256 k-points, bands at 32 k-points) on 4 vCPUs (Intel Xeon).", "r²SCAN+U+SOC single point with band energies (18 atoms, 48 k-points, bands at 12 k-points): 3.0 min on 4 vCPUs (Intel Xeon).", "Together these used 64 vCPU-minutes."]}}